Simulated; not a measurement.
{"material": "amorphous Al₆₀Si₄₀ oxynitride with 10% N", "family": "silicate glasses and oxynitrides", "design": {"base": "Si", "second": "Al", "second_percent": 60, "third": null, "third_percent": 0, "fourth": null, "fourth_percent": 0, "nitrogen": 10}, "nominal_atomic_percent": {"Al": 22.91, "N": 6.18, "O": 55.64, "Si": 15.27}, "method": "One cell of this glass, which learned potentials quenched from the melt and DFT then relaxed. One cell's values scatter about the glass's. Springs kept the hot anions from pairing. So fast a quench leaves more disorder than a real glass has, and the composition may really crystallise or unmix. VASP then calculated the cells in r²SCAN+rVV10 at one k-point, without spin. A cell counts as relaxed if no force is over 0.15 eV/Å. A learned potential proposes how the ions follow a strain or a field, and directions in which it slides are pinned. That can leave one cell's modulus a fifth too high. The moduli are Voigt's averages, an upper bound. Neighbours are counted within 1.32 times the cation's usual distance to its three nearest anions, and their means are over the cations. The mean bond length averages each kind of bond's median. The formation energy is from the elements' crystals and molecules, whose runs had their own cutoff and k-meshes, with no correction. The electrons' responses are plain r²SCAN's. The spectrum is of independent electrons on a finer mesh, with the empty bands raised by HSE06's shift. Tauc's line is fitted where α is 30,000 to 200,000 per cm, and no gap is given where it ends well below the cells' lowest transitions. The index is at 633 nm, from ε∞ in a finite field, with that spectrum's dispersion.", "check_against_measurements": {"summary": "Against measurements on dense films and bulk glasses of oxides and oxynitrides, this method's mean error, and its root-mean-square error in a change, were: density 1% low and 5% (45 cases); Young's modulus 18% low and 21% (29 cases); index 1% high and 3% (34 cases); dielectric constant κ 3% low and 37% (76 cases); Tauc gap 13% low and 23% (31 cases, and 1 with no value). Over amorphous materials of all sorts, they were 1% high and 2% for 50 bond lengths, and 1% high and 13% for 53 coordination numbers. No formation energy or thermal conductivity was compared.", "properties": {"density": {"bar": "met", "least_change_taken_as_resolved": "12%"}, "Young's modulus": {"bar": "missed, with an error in a change of 21% (23% among films), against a bar of 11% and 64% for predicting no change", "least_change_taken_as_resolved": "26%"}, "refractive index": {"bar": "missed, with an error in a change of 4.1% among films, against a bar of 3.5% and 19% for predicting no change", "least_change_taken_as_resolved": "7%"}, "dielectric constant κ": {"bar": "missed, with an error in a change of 37% (45% among films), against a bar of 15% and 90% for predicting no change", "least_change_taken_as_resolved": "45%"}, "Tauc gap": {"bar": "missed, with an error in a change of 23%, against a bar of 9% and 39% for predicting no change", "least_change_taken_as_resolved": "26%"}, "mean bond length": {"bar": "missed, with an error in a change of 2.7% among films, against a bar of 2% and 22% for predicting no change", "least_change_taken_as_resolved": "4%"}, "mean coordination number": {"bar": "missed, with an error in a change of 13% (15% among films), against a bar of 10% and 69% for predicting no change", "least_change_taken_as_resolved": "17%"}}}, "atoms_in_the_cell": {"Al": 22, "N": 6, "O": 54, "Si": 15}, "density_g_per_cm3": 2.923, "youngs_modulus_gpa": 146.721, "mean_coordination": 4.297, "mean_bond_length_angstrom": 1.755, "formation_energy_ev_per_atom": -2.885, "bulk_modulus_gpa": 111.314, "shear_modulus_gpa": 57.298, "failures": [], "structure_from_the_learned_potential": {"cubic_cell_side_angstrom": 10.38, "positions_angstrom": {"Al": [[4.136, 4.614, 9.386], [8.05, 5.666, 9.159], [3.68, 1.779, 8.34], [2.889, 9.407, 7.179], [7.528, 5.818, 6.414], [7.971, 0.753, 7.511], [6.489, 3.812, 1.15], [2.256, 8.248, 1.337], [7.814, 8.405, 8.627], [1.651, 3.069, 0.314], [0.995, 4.864, 8.142], [3.83, 3.402, 2.605], [6.051, 1.321, 1.164], [2.695, 3.02, 5.426], [4.763, 6.156, 1.682], [9.95, 3.693, 5.631], [0.884, 1.533, 6.853], [6.68, 2.918, 8.614], [6.674, 2.827, 5.539], [1.137, 1.787, 3.397], [10.094, 9.433, 7.137], [8.597, 10.366, 2.689]], "N": [[6.097, 9.354, 4.808], [3.201, 6.724, 1.009], [0.297, 3.195, 7.527], [10.08, 4.089, 3.547], [2.185, 4.679, 9.595], [3.419, 9.163, 5.479]], "O": [[7.527, 3.382, 2.531], [6.932, 10.028, 8.729], [6.648, 1.909, 7.06], [0.896, 2.489, 5.222], [6.29, 6.935, 1.896], [3.72, 4.395, 5.576], [8.084, 9.32, 6.73], [4.786, 3.09, 8.676], [1.364, 10.213, 7.316], [4.631, 5.85, 8.322], [4.641, 4.937, 3.17], [8.826, 6.436, 2.402], [5.707, 1.8, 4.566], [2.756, 2.031, 6.88], [2.802, 2.621, 3.741], [10.355, 2.918, 10.333], [0.694, 5.668, 1.523], [10.351, 7.921, 6.359], [9.261, 5.35, 6.001], [9.473, 9.054, 8.863], [6.795, 0.465, 2.585], [6.288, 4.653, 5.449], [8.39, 2.869, 5.024], [7.619, 5.087, 0.467], [0.563, 0.249, 10.053], [5.136, 2.604, 1.877], [0.431, 6.517, 4.154], [8.434, 2.183, 8.659], [1.624, 1.652, 1.605], [5.071, 4.804, 0.532], [2.858, 9.728, 0.632], [6.756, 2.494, 0.01], [9.614, 0.768, 6.813], [2.948, 7.965, 8.146], [1.281, 5.656, 6.615], [2.5, 8.42, 3.034], [2.582, 4.036, 1.536], [5.196, 0.259, 0.194], [7.751, 6.849, 7.859], [8.899, 9.778, 1.092], [7.523, 7.16, 5.26], [7.224, 4.5, 8.026], [4.224, 0.068, 8.174], [9.537, 1.535, 3.024], [8.032, 7.359, 10.22], [5.257, 8.23, 9.442], [1.559, 0.246, 4.071], [4.174, 0.092, 3.286], [2.598, 1.781, 9.764], [5.306, 8.007, 6.992], [8.674, 9.387, 4.102], [0.625, 8.193, 0.642], [9.678, 4.938, 8.961], [4.758, 6.832, 4.804]], "Si": [[9.682, 3.187, 8.913], [4.831, 5.241, 4.806], [8.821, 3.007, 3.352], [10.189, 5.663, 2.9], [5.658, 0.34, 3.871], [2.13, 5.49, 0.8], [7.674, 8.746, 5.181], [2.84, 9.67, 3.951], [4.88, 8.329, 5.453], [10.052, 9.323, 0.053], [7.71, 6.574, 1.253], [1.956, 0.591, 0.384], [4.442, 7.407, 8.256], [0.167, 6.477, 5.756], [5.367, 9.837, 9.251]]}}, "structure_relaxed_by_dft": {"cubic_cell_side_angstrom": 10.37, "positions_angstrom": {"Al": [[4.135, 4.604, 9.382], [8.044, 5.665, 9.147], [3.677, 1.774, 8.329], [2.878, 9.398, 7.183], [7.527, 5.807, 6.408], [7.959, 0.751, 7.505], [6.478, 3.814, 1.151], [2.253, 8.235, 1.337], [7.809, 8.401, 8.595], [1.649, 3.064, 0.311], [0.993, 4.859, 8.135], [3.826, 3.392, 2.602], [6.056, 1.319, 1.163], [2.693, 3.017, 5.419], [4.758, 6.156, 1.682], [9.949, 3.695, 5.629], [0.875, 1.532, 6.839], [6.672, 2.915, 8.603], [6.664, 2.828, 5.536], [1.132, 1.783, 3.399], [10.08, 9.428, 7.125], [8.592, 10.367, 2.694]], "N": [[6.092, 9.347, 4.804], [3.202, 6.721, 0.994], [0.296, 3.189, 7.523], [10.068, 4.096, 3.557], [2.185, 4.67, 9.582], [3.405, 9.15, 5.481]], "O": [[7.51, 3.39, 2.533], [6.92, 10.018, 8.717], [6.635, 1.905, 7.053], [0.895, 2.488, 5.218], [6.278, 6.945, 1.887], [3.721, 4.39, 5.562], [8.08, 9.297, 6.731], [4.784, 3.08, 8.67], [1.357, 10.21, 7.312], [4.627, 5.835, 8.312], [4.651, 4.926, 3.157], [8.82, 6.439, 2.395], [5.688, 1.807, 4.564], [2.756, 2.027, 6.869], [2.792, 2.622, 3.736], [10.34, 2.915, 10.334], [0.7, 5.664, 1.525], [10.357, 7.917, 6.357], [9.264, 5.348, 5.998], [9.465, 9.053, 8.851], [6.793, 0.474, 2.592], [6.288, 4.652, 5.439], [8.378, 2.87, 5.025], [7.607, 5.089, 0.463], [0.571, 0.251, 10.041], [5.129, 2.593, 1.87], [0.438, 6.521, 4.148], [8.424, 2.17, 8.655], [1.624, 1.65, 1.609], [5.068, 4.801, 0.53], [2.865, 9.713, 0.636], [6.746, 2.495, 0.005], [9.593, 0.77, 6.79], [2.939, 7.954, 8.146], [1.295, 5.638, 6.601], [2.475, 8.404, 3.034], [2.592, 4.029, 1.525], [5.201, 0.241, 0.213], [7.742, 6.842, 7.847], [8.896, 9.775, 1.097], [7.522, 7.144, 5.249], [7.222, 4.493, 8.011], [4.211, 0.062, 8.176], [9.528, 1.542, 3.026], [8.032, 7.363, 10.202], [5.252, 8.21, 9.439], [1.543, 0.241, 4.071], [4.161, 0.079, 3.282], [2.604, 1.779, 9.756], [5.299, 7.998, 6.988], [8.676, 9.386, 4.105], [0.627, 8.183, 0.628], [9.668, 4.934, 8.951], [4.749, 6.83, 4.788]], "Si": [[9.671, 3.178, 8.908], [4.835, 5.239, 4.793], [8.808, 3.018, 3.353], [10.18, 5.664, 2.898], [5.645, 0.342, 3.871], [2.131, 5.487, 0.792], [7.669, 8.733, 5.175], [2.826, 9.652, 3.955], [4.871, 8.325, 5.448], [10.04, 9.319, 0.047], [7.702, 6.58, 1.246], [1.964, 0.59, 0.39], [4.435, 7.393, 8.251], [0.181, 6.473, 5.75], [5.359, 9.819, 9.25]]}}, "run_times": ["melt and quench on the learned potential PET-MAD-S 1.6 (with VASP's single points, to correct its pressure), 6 runs (97 to 102 atoms): 3,773 to 4,418 s each on 4 vCPUs (AMD EPYC, Intel Xeon).", "r²SCAN+rVV10 relaxation in VASP, 6 runs (97 to 102 atoms): 157 to 330 s each on 16 vCPUs (AMD EPYC, Intel Xeon).", "r²SCAN response to a field in VASP, 4 runs (97 to 102 atoms): 353 to 695 s each on 16 vCPUs (AMD EPYC, Intel Xeon).", "r²SCAN+rVV10 force constants in VASP, 4 runs (97 to 102 atoms): 427 to 609 s each on 16 vCPUs (AMD EPYC, Intel Xeon).", "r²SCAN+rVV10 elastic constants in VASP, 6 runs (97 to 102 atoms): 494 to 707 s each on 16 vCPUs (AMD EPYC, Intel Xeon).", "HSE06 levels in VASP, 4 runs (97 to 102 atoms): 66 to 121 s each on 16 vCPUs (AMD EPYC, Intel Xeon).", "r²SCAN optical spectrum in VASP, 4 runs (97 to 102 atoms): 246 to 450 s each on 16 vCPUs (AMD EPYC, Intel Xeon)."]}